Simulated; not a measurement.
{"formula": "Pd8Cu", "space_group": "I4/mmm", "property": "optical response and colour of a metal", "method": {"name": "r²SCAN", "program": "dft", "known_error": "In our tests on 21 metals, its reflectance near 633 nm missed the measured one by 4 percentage points in the median, but by 19 to 28 in copper, TiN and AuAl₂, and in an earlier test by 38 in VN."}, "notes": ["The spectrum is that of independent particles, without local fields or spin–orbit coupling. The free electrons' damping isn't calculated, but taken as 0.1 eV. The transitions between bands are smeared by 0.1 eV, and their lifetimes, which would smooth peaks and dips, are left out.", "A reflectance is a flat surface's at normal incidence, and the colour is that of its mirror reflection in daylight. They and ε are means over polarisations. The film is free-standing and has that mean ε, and the sunlight is AM1.5G. The sphere is far smaller than the wavelength, and a value for a range is a mean over photon energy.", "These are the figures of the magnetic order that is given, and can change much with that order. The plasma energy and colour can be far off if the moments are false.", "The lowest plasmon is taken as the first energy at which ε₁ rises through zero with an ε₂ under 2, or under 5 if that zero is sharp. The strongest peak of energy loss can lie far higher."], "caution": "The crystal's structure or ground state is in some doubt; see the notes after the results.", "structure": {"cell": {"a": 8.233, "c": 3.872}, "sites": [["Pd", "8h", 0.3369, 0.3369, 0], ["Pd", "8i", 0.3298, 0, 0], ["Cu", "2a", 0, 0, 0]], "relaxed_in": "r²SCAN", "starting_structure": "a calculated one from the Alexandria database"}, "values": {"unscreened_plasma_energy_of_free_electrons_eV": 6.08, "least_unscreened_plasma_energy_over_polarisations_eV": 6.01, "polarisation_of_plasmon_and_onset": "none, as they are those of the mean ε", "lowest_plasmon_eV": 7.82, "interband_onset_eV": null, "reflectance_percent": {"450 nm": 68, "550 nm": 70, "633 nm": 73, "650 nm": 73}, "permittivity_at_633_nm": {"ε1": -17, "ε2": 19}, "interband_ε2": {"0.5 eV": 86, "0.75 eV": 54, "1 eV": 44, "1.25 eV": 35, "1.5 eV": 29, "2 eV": 18, "3 eV": 9.2, "5 eV": 5.3}, "plasmonic_quality_−ε1/ε2_at_633_nm": 0.86, "colour_CIELAB": {"L*": 87, "a*": 1, "b*": 2, "C*": 3}, "sunlight_absorbed_by_an_opaque_piece_percent": 25, "daylight_through_a_10_nm_film_percent": 22, "width_of_hyperbolic_range_eV": 0.0, "absorption_of_a_small_sphere_in_water_um2_per_um3": {"400 to 700 nm": 15, "700 to 1350 nm": 3.0}, "mean_interband_ε2_from_800_to_2500_nm": 46}, "ground_state": {"method": "r²SCAN", "program": "dft", "energy_above_hull_meV_per_atom": 2, "magnetic_order": "ferromagnetic", "kind_of_order_is_decided_in_this_method": false}, "notes_on_the_results": {"notes": ["The free electrons' plasma energy is 6.08 eV (6.0 across c and 6.2 along c). With the transitions between bands, the lowest plasmon lies at 7.82 eV, where the mean ε₁ rises through zero and ε₂, with the free electrons' part, is 1.6. By axis, the lowest plasmons are: 7.82 eV across c and 7.81 eV along c.", "The mean ε₂ of the transitions between bands is already over 1 at 0.3 eV, the lowest energy that is looked at, so no onset is given. A clear window, in which it stays under 1 just above the plasmon, is looked for only where the plasmon lies under 5 eV.", "The absorption of a small sphere of it in water has no strong, clear peak between 0.5 and 5 eV, but rises to 99 μm² per μm³ by 5 eV. The sphere's plasmon needs ε₁ near −3.5 and a small ε₂.", "The remaining notes are on the crystal's structure and ground state.", "The magnetic order is undecided, since the lowest states are too close to rank with confidence. DFT often gives a metal weak moments that the real one lacks, so this one's may not be real."]}, "run_times": {"this_property": ["r²SCAN single point with independent-particle optics (9 atoms, 648 k-points, 81 empty bands, spin-polarised): 49 min on 4 vCPUs (AMD EPYC)."]}}